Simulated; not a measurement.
{"material": "amorphous SiO₂/largely crystalline HfO₂ with an oxide layer of 75% B and 25% Tm", "family": "dipole layers between amorphous silica and largely crystalline hafnia", "design": {"dopant": "Tm", "codopant": "B", "share": 75}, "added_cations_1e14_per_cm2": {"B": 5.44, "Tm": 1.81}, "method": "Learned potentials made this structure. NEP89 quenched the two films, and PET-MAD relaxed them, and then, with every mass set to 25 u, melted the middle of the stack at 5000 K, held it at 3200 K for 4.5 ps, cooled it to 1400 K in 9 ps and then to 100 K, and relaxed it. r²SCAN in our DFT code at 500 eV (PAW, Γ point, dipole correction) then relaxed it for up to 12 steps, towards 0.12 eV/Å. Atoms tagged 0 stayed where the potentials put them, and those tagged 2 moved as one body. The undoped stacks' and crystalline oxides' values were calculated beforehand in our DFT code, with the same PAW files. A threshold shift is the vacuum step of a blank, which is the same stack with a layer of HfO₂, less this stack's. The learned potential is poor for open 4f shells, so it melted Lu in place of Tm, and only the DFT relaxation tells the two apart. There Tm is trivalent, with its 4f electrons held in the core, so their levels are left out of the gap.", "check_against_measurements": "This method missed its check: for six elements, differences between mean shifts were 0.32 V off, where 0.25 was allowed and predicting no change gives 0.44. That supports a large change's direction, and not its size. The other quantities are unchecked. No measured shift was compared for B. No measured shift was compared for Tm.", "limits": "There is no silicon channel, gate metal or fixed charge, and the layer was put at the interface by hand. The potentials have no explicit long-range electrostatics. PET-MAD's energies favour large dipoles more than r²SCAN's do, so it probably exaggerates differences between layers. The slab's free faces can set its gap. The melt's height is fixed by an assumed volume for each oxide, which the added thickness mostly repeats.", "note": "This is one small glass. Its step scatters from glass to glass by 0.6 to 1.2 V, depending on the layer, so only the mean of many is a prediction. A state's shares are as our DFT code divides it among the atoms, and another division would give other shares.", "caution": "Some of these results are doubtful; see the notes after them.", "zero_of_the_shifts": "The blank only adds HfO₂ to HfO₂, which should shift nothing, yet its vacuum step lies 0.26 ± 0.05 V from that of the stack with no layer, for an unknown cause. So the zero of these shifts is unsure by about that much, and those from the blank were mostly more negative than the measured ones. This layer's mean shift is negative from the blank and positive from the stack with no layer, so the calculation doesn't show which way it moves a threshold.", "threshold_shift_of_all_cells_V": {"mean": -0.228, "standard_error": 0.086, "cells": 127, "mean_from_the_stack_with_no_layer": 0.036}, "r2SCAN": {"vacuum_step_hafnia_less_silica_eV": -0.774, "slab_gap_eV": 4.117, "highest_filled_state_shares": {"O": 0.94, "Si": 0.0, "Hf": 0.06, "B": 0.0, "Tm": 0.0}, "lowest_empty_state_shares": {"O": 0.4, "Si": 0.0, "Hf": 0.59, "B": 0.01, "Tm": 0.0}, "threshold_shift_V": -0.844, "largest_force_left_eV_per_angstrom": 0.102, "dopants": {"B": {"effective_coordination_number": 2.95, "oxygen_bond_angstrom": 1.367, "share_of_its_oxygens_on_Si": 0.2, "share_of_its_oxygens_on_Hf": 0.6}, "Tm": {"effective_coordination_number": 4.92, "oxygen_bond_angstrom": 2.236, "share_of_its_oxygens_on_Si": 0.6, "share_of_its_oxygens_on_Hf": 0.3}}, "Si_O_Si_bridges": 42, "oxygens_on_one_Si": 12, "O_O_bonds": 0}, "structure_from_the_learned_potentials": {"cell_angstrom": [10.5, 10.5, 29.0], "elements": "O O O O O O Si Si O Si Si O Si Si O O O Si O O O O O Si O Si O O O O O O Si O O Si Si Si O Si O O O O Si O O O Si O O Si Si Si O Si O O O Si O Si O O O Si O O O Si O O O Hf O Hf O O Hf O O O O O Hf Hf O O O O O O Hf O Hf O O O O Hf O O O O O O Hf Hf Hf Hf O O Hf O O O Hf Hf O O O Hf O O O Hf Hf Hf O Hf O O O Hf Hf O O Hf O O O O O Hf O B O Tm O O O B B O O O O B O Tm B O B O", "tags": "01001011010111000000111110000110010111011001010100001110001000111111111121122112221212221211211211112221111212112222212221212222212112111211211111111111111111111111", "positions_angstrom": [[6.141, 8.973, 7.44], [8.32, 5.95, 12.742], [9.391, 1.949, 9.199], [10.166, 5.298, 6.393], [1.028, 7.738, 9.948], [6.963, 2.756, 8.552], [8.328, 3.2, 9.319], [2.213, 10.077, 12.434], [1.742, 6.793, 5.621], [4.463, 8.805, 10.656], [8.683, 5.002, 7.0], [9.051, 0.552, 11.209], [8.92, 2.124, 11.896], [3.623, 8.047, 15.12], [5.403, 3.307, 6.594], [3.148, 7.397, 7.798], [1.824, 9.548, 8.123], [3.17, 6.574, 6.394], [3.683, 3.306, 8.572], [4.172, 9.455, 9.189], [5.645, 9.381, 11.636], [8.186, 1.562, 13.178], [9.82, 5.881, 10.621], [3.07, 4.052, 9.947], [4.771, 7.247, 10.389], [0.199, 6.823, 6.144], [8.494, 9.266, 6.716], [4.538, 7.1, 5.665], [6.724, 8.22, 5.144], [2.299, 2.926, 10.756], [2.201, 2.763, 13.352], [7.877, 6.436, 6.778], [0.592, 8.653, 8.71], [1.891, 5.21, 9.732], [10.077, 9.801, 9.193], [9.055, 0.422, 9.582], [0.915, 6.235, 10.542], [5.666, 9.58, 13.265], [7.638, 0.006, 8.954], [8.376, 6.487, 11.191], [4.714, 8.5, 14.005], [3.407, 5.007, 6.645], [8.854, 4.558, 8.573], [1.516, 6.388, 12.063], [5.357, 8.448, 6.083], [8.494, 8.086, 11.23], [4.016, 9.436, 6.425], [1.436, 0.752, 11.66], [8.147, 7.855, 5.934], [7.968, 3.675, 6.314], [6.979, 1.038, 6.606], [7.304, 10.127, 7.427], [1.47, 2.354, 12.012], [5.421, 5.804, 10.052], [5.458, 0.586, 13.72], [4.506, 4.257, 7.561], [0.11, 7.644, 7.546], [5.345, 5.358, 8.474], [7.242, 9.243, 13.775], [3.329, 9.028, 7.873], [9.567, 7.525, 5.166], [6.842, 2.643, 6.942], [8.086, 3.16, 10.933], [7.698, 0.748, 15.656], [3.124, 9.109, 11.515], [7.824, 9.686, 15.311], [4.371, 4.722, 10.705], [9.215, 3.644, 16.156], [7.005, 5.885, 10.486], [1.19, 7.463, 13.215], [0.952, 9.034, 12.743], [10.391, 2.771, 12.052], [10.316, 3.541, 23.854], [3.274, 9.434, 18.257], [1.406, 2.661, 17.962], [10.314, 10.231, 22.328], [5.065, 9.113, 22.041], [6.718, 5.302, 20.204], [5.194, 6.422, 19.721], [5.064, 6.391, 21.842], [5.065, 3.861, 22.032], [6.813, 3.542, 23.851], [2.856, 2.973, 16.207], [8.564, 9.116, 22.036], [5.17, 1.448, 19.76], [6.814, 4.98, 22.322], [10.317, 6.347, 23.794], [10.312, 1.098, 23.805], [6.788, 10.386, 20.2], [1.564, 9.111, 22.037], [6.961, 3.055, 16.686], [3.236, 2.514, 19.801], [1.564, 7.639, 23.426], [2.921, 7.808, 19.332], [10.27, 3.982, 18.564], [8.565, 3.866, 22.04], [7.153, 8.744, 16.41], [2.899, 0.132, 13.744], [8.971, 2.272, 17.893], [3.65, 1.936, 14.448], [5.072, 1.14, 21.844], [8.564, 6.394, 21.839], [3.312, 8.787, 23.856], [4.261, 6.732, 15.872], [3.244, 10.485, 20.147], [4.993, 2.834, 18.085], [3.213, 3.924, 18.401], [1.564, 2.392, 23.43], [8.599, 6.454, 19.709], [5.064, 7.64, 23.428], [10.319, 5.165, 20.261], [1.498, 10.427, 18.089], [10.317, 4.978, 22.322], [3.315, 6.344, 23.798], [1.569, 6.388, 21.84], [10.313, 8.788, 23.853], [3.314, 10.225, 22.328], [6.766, 9.298, 18.319], [6.814, 6.348, 23.797], [6.815, 8.789, 23.854], [8.566, 1.146, 21.845], [1.455, 1.2, 19.755], [1.566, 3.859, 22.036], [8.527, 10.278, 18.231], [3.316, 3.539, 23.853], [3.316, 4.977, 22.323], [8.564, 7.644, 23.424], [5.066, 2.394, 23.427], [3.317, 1.097, 23.797], [8.558, 1.207, 19.752], [1.561, 1.139, 21.847], [6.992, 7.708, 19.498], [5.036, 7.772, 17.935], [6.815, 10.231, 22.329], [6.703, 2.21, 14.442], [10.251, 7.568, 19.34], [6.908, 2.348, 19.809], [8.565, 2.393, 23.431], [1.5, 5.174, 18.276], [10.34, 0.042, 20.276], [6.819, 1.099, 23.805], [10.298, 2.532, 19.951], [5.077, 10.482, 18.261], [1.403, 6.61, 19.741], [3.45, 5.223, 20.12], [1.678, 2.385, 16.576], [9.648, 5.327, 14.644], [9.186, 9.36, 12.706], [5.191, 1.782, 15.978], [8.74, 5.192, 18.241], [4.646, 5.497, 17.872], [8.305, 2.961, 16.93], [5.682, 2.53, 16.965], [10.091, 7.291, 13.546], [2.295, 7.458, 14.354], [3.207, 9.09, 16.26], [7.766, 3.908, 14.303], [4.66, 6.681, 17.15], [9.442, 9.509, 15.077], [10.155, 0.192, 16.775], [8.826, 4.284, 14.983], [5.048, 3.054, 13.731], [9.31, 6.139, 13.632], [0.874, 1.612, 15.865]]}, "structure_after_r2SCAN": {"cell_angstrom": [10.5, 10.5, 29.0], "elements": "O O O O O O Si Si O Si Si O Si Si O O O Si O O O O O Si O Si O O O O O O Si O O Si Si Si O Si O O O O Si O O O Si O O Si Si Si O Si O O O Si O Si O O O Si O O O Si O O O Hf O Hf O O Hf O O O O O Hf Hf O O O O O O Hf O Hf O O O O Hf O O O O O O Hf Hf Hf Hf O O Hf O O O Hf Hf O O O Hf O O O Hf Hf Hf O Hf O O O Hf Hf O O Hf O O O O O Hf O B O Tm O O O B B O O O O B O Tm B O B O", "tags": "01001011010111000000111110000110010111011001010100001110001000111111111121122112221212221211211211112221111212112222212221212222212112111211211111111111111111111111", "positions_angstrom": [[6.141, 8.973, 7.44], [8.332, 5.687, 12.767], [9.391, 1.949, 9.199], [10.166, 5.298, 6.393], [0.98, 7.692, 9.932], [6.963, 2.756, 8.552], [8.326, 3.196, 9.323], [2.08, 9.94, 12.415], [1.742, 6.793, 5.621], [4.368, 8.748, 10.653], [8.683, 5.002, 7.0], [8.958, 0.51, 11.237], [8.831, 2.086, 11.923], [3.494, 7.82, 15.196], [5.403, 3.307, 6.594], [3.148, 7.397, 7.798], [1.824, 9.548, 8.123], [3.17, 6.574, 6.394], [3.683, 3.306, 8.572], [4.172, 9.455, 9.189], [5.487, 9.298, 11.704], [8.047, 1.599, 13.207], [9.772, 5.823, 10.613], [3.032, 4.005, 9.958], [4.719, 7.207, 10.358], [0.199, 6.823, 6.144], [8.494, 9.266, 6.716], [4.538, 7.1, 5.665], [6.724, 8.22, 5.144], [2.276, 2.885, 10.807], [2.077, 2.592, 13.41], [7.877, 6.436, 6.778], [0.592, 8.653, 8.71], [1.844, 5.156, 9.732], [10.077, 9.801, 9.193], [9.051, 0.418, 9.605], [0.862, 6.188, 10.532], [5.484, 9.437, 13.335], [7.638, 0.006, 8.954], [8.338, 6.356, 11.265], [4.572, 8.329, 14.086], [3.407, 5.007, 6.645], [8.854, 4.558, 8.573], [1.438, 6.317, 12.058], [5.357, 8.448, 6.083], [8.422, 7.954, 11.386], [4.016, 9.436, 6.425], [1.367, 0.649, 11.625], [8.147, 7.855, 5.934], [7.968, 3.675, 6.314], [6.979, 1.038, 6.606], [7.304, 10.127, 7.427], [1.41, 2.247, 12.019], [5.384, 5.765, 10.066], [5.281, 0.447, 13.786], [4.506, 4.257, 7.561], [0.11, 7.644, 7.546], [5.345, 5.358, 8.474], [7.062, 9.11, 13.814], [3.329, 9.028, 7.873], [9.567, 7.525, 5.166], [6.842, 2.643, 6.942], [8.05, 3.136, 10.928], [7.528, 0.563, 15.674], [2.98, 8.996, 11.458], [7.571, 9.485, 15.387], [4.331, 4.683, 10.708], [9.012, 3.339, 16.254], [6.954, 5.814, 10.539], [1.07, 7.328, 13.252], [0.814, 8.902, 12.765], [10.33, 2.676, 12.047], [10.042, 3.056, 23.979], [3.023, 9.021, 18.377], [1.162, 2.216, 18.054], [10.04, 9.747, 22.454], [4.791, 8.629, 22.166], [6.436, 4.848, 20.323], [4.939, 5.976, 19.833], [4.79, 5.907, 21.967], [4.791, 3.377, 22.157], [6.539, 3.058, 23.976], [2.636, 2.648, 16.338], [8.29, 8.632, 22.161], [4.91, 1.021, 19.891], [6.541, 4.496, 22.447], [10.043, 5.863, 23.919], [10.038, 0.614, 23.93], [6.518, 9.916, 20.314], [1.29, 8.627, 22.162], [6.759, 2.786, 16.872], [2.973, 2.058, 19.903], [1.29, 7.155, 23.551], [2.611, 7.371, 19.403], [10.04, 3.541, 18.685], [8.292, 3.382, 22.165], [6.789, 8.577, 16.44], [2.748, -0.049, 13.747], [8.759, 1.865, 17.95], [3.486, 1.729, 14.534], [4.798, 0.656, 21.97], [8.291, 5.909, 21.964], [3.038, 8.303, 23.981], [4.082, 6.469, 15.936], [2.978, 10.016, 20.27], [4.777, 2.466, 18.238], [2.965, 3.494, 18.514], [1.291, 1.908, 23.555], [8.337, 5.984, 19.837], [4.79, 7.156, 23.554], [10.06, 4.688, 20.392], [1.244, 10.011, 18.198], [10.043, 4.494, 22.448], [3.041, 5.86, 23.923], [1.295, 5.904, 21.965], [10.039, 8.304, 23.978], [3.041, 9.741, 22.453], [6.498, 8.896, 18.427], [6.54, 5.864, 23.922], [6.541, 8.305, 23.979], [8.292, 0.662, 21.97], [1.191, 0.731, 19.883], [1.293, 3.375, 22.161], [8.257, 9.88, 18.326], [3.042, 3.054, 23.978], [3.042, 4.493, 22.448], [8.29, 7.159, 23.549], [4.792, 1.91, 23.552], [3.043, 0.612, 23.922], [8.311, 0.766, 19.87], [1.287, 0.655, 21.972], [6.757, 7.235, 19.528], [4.756, 7.41, 18.067], [6.541, 9.747, 22.454], [6.524, 2.088, 14.536], [9.976, 7.1, 19.491], [6.665, 1.892, 19.952], [8.291, 1.909, 23.556], [1.243, 4.739, 18.4], [10.074, -0.426, 20.395], [6.545, 0.614, 23.93], [10.043, 2.061, 20.057], [4.815, 10.098, 18.384], [1.134, 6.158, 19.871], [3.205, 4.771, 20.236], [1.47, 2.006, 16.67], [9.415, 5.185, 14.86], [9.053, 9.276, 12.817], [5.012, 1.549, 16.067], [8.488, 4.721, 18.372], [4.336, 5.145, 17.935], [8.103, 2.644, 17.038], [5.49, 2.234, 17.109], [10.012, 7.086, 13.656], [2.169, 7.295, 14.389], [3.053, 8.831, 16.353], [7.456, 3.87, 14.55], [4.393, 6.344, 17.24], [9.187, 9.236, 15.184], [9.913, -0.101, 16.894], [8.579, 4.138, 15.184], [4.858, 2.908, 13.867], [9.218, 5.939, 13.753], [0.708, 1.235, 15.911]]}, "notes_on_the_results": {"known_limit": "Where our DFT code holds a lanthanide's 4f shell in the core, it uses pslibrary's PAW files with an added f projector. That projector was set by agreement with VASP, so a repeat in VASP isn't wholly independent. "}, "run_times": ["melt and quench of 2 cells with the learned potential PET-MAD, 64 runs (164 atoms): 2,099 to 4,952 s each on 4 vCPUs (AMD EPYC, Intel Xeon).", "r²SCAN relaxation in our DFT code, 128 runs (164 atoms): 104 to 811 s each on 16 vCPUs (AMD EPYC, Intel Xeon).", "HSE06 single point in our DFT code, 4 runs (164 atoms): 453 to 1,046 s each on 16 vCPUs (AMD EPYC, Intel Xeon)."]}